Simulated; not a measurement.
{"formula": "FeTe", "space_group": "P2_1/m", "property": "relaxed structure and ground state", "method": {"name": "PBE", "program": "dft", "in_general": "The crystal is relaxed with density functional theory in a plane-wave PAW code, using PBE, a GGA functional, with spin. DFT starts from a learned potential's guess (PET-MAD or PET-OMat) where that lies near the starting structure, and from the starting structure too where the guess goes far. A few collinear magnetic orders are tried wherever a moment survives, and the relaxation keeps the starting symmetry unless such an order lowers it. All this is at 0 K, for perfectly ordered crystals, without zero-point energy, spin–orbit coupling, a Hubbard U or long-range dispersion forces.", "caveats": ["The ground state's runs didn't search the filling of the open d or f shell, so a state of lower energy, perhaps with a gap, may have been missed.", "Real crystals have extra Fe between the layers, as in Fe₁.₀₅Te. It is left out here."]}, "values": {"volume_Å3_per_atom": 24.24, "density_g_per_cm3": 6.28, "formation_energy_eV_per_atom": -0.066, "band_gap_eV": 0.0, "magnetic_order": "antiferromagnetic", "net_spin_moment_μB_per_formula_unit": 0.0, "largest_atomic_spin_moment_μB": 2.37}, "structure": {"cell": {"a": 3.847, "b": 3.656, "c": 6.896, "beta": 91.91}, "sites": [["Fe", "2e", 0.2308, 0.25, 0.008], ["Te", "2e", 0.7368, 0.25, 0.2585]], "relaxed_in": "PBE", "starting_structure": "a calculated one from the Materials Project", "before_relaxation": {"space_group": "P4/nmm", "origin_choice": 2, "cell": {"a": 3.656, "c": 6.515}, "sites": [["Fe", "2a", 0.75, 0.25, 0], ["Te", "2c", 0.25, 0.25, 0.2797]]}}, "notes_on_the_results": {"notes": ["Relaxed FeTe: space group P2_1/m, 4 atoms in the primitive cell, 24.24 Å³ per atom, 6.28 g/cm³", "The crystal began in space group P4/nmm with 4 atoms in the primitive cell, and lost some of that symmetry.", "Neighbours: Fe has 4 Fe (2 at 2.55 and 2 at 2.77 Å) and 4 Te (1 at 2.56, 2 at 2.60 and 1 at 2.61 Å) [FeTe₄ tetrahedron, angles 89 to 121°]. Te has 4 Fe (1 at 2.56, 2 at 2.60 and 1 at 2.61 Å).", "The strongest bonds, judged by their lengths, form layers, and the shortest contact between those is Te–Te at 4.25 Å.", "Formation energy: −0.066 eV per atom, from ferromagnetic bcc Fe (space group Im-3m) and trigonal Te (space group P3_121).", "Magnetism: antiferromagnetic, with no net moment. Spins are parallel out to 2.55 Å, and opposed in all of the Fe–Fe pairs at 2.77 Å and in none at 3.66 Å. The spins form (100) layers 1.8 to 2.1 Å apart, two up and two down. The moments within atomic spheres, whose radii are about 0.4 of each atom's shortest bond and so grow with it, are Fe ±2.37 μB.", "This is the lowest state found from 23 collinear starts. On one structure from earlier in the search, far from the final one, rougher runs with fewer k-points give the states these energies in meV per Fe, by the share of Fe–Fe pairs that are opposed: half at 2.65 Å, half at 3.75 Å and all at 6.90 Å, −36; this order (half at 2.65 Å, half at 3.75 Å and none at 6.90 Å), −33; half at 2.65 Å, all at 3.75 Å and none at 6.90 Å, −11.9; parallel, 0; all at 2.65 Å, none at 3.75 Å and none at 6.90 Å, +53. With each relaxed and with the full k-points, this state lies 24 meV per Fe below parallel spins. The order that is lowest in the list ends 0.4 meV per Fe above this one. The list leaves out further states, from +10.9 up.", "Band gap (PBE): none, so it is a metal. The density of states at the Fermi level, averaged over about 0.1 eV, is 0.66 per eV per atom."]}, "run_times": {"this_calculation": ["PBE single point, 33 runs: from 3 s (4 atoms, 100 k-points, spin-polarised) to 16 s (8 atoms, 192 k-points, spin-polarised, light settings) on 4 vCPUs (AMD EPYC), summing to 4.2 min.", "PBE relaxation, 3 runs (4 atoms): from 4 s (384 k-points, 2 steps) to 15 s (432 k-points, spin-polarised, 10 steps) on 4 vCPUs (AMD EPYC), summing to 27 s.", "PBE relaxation, 16 runs (spin-polarised): from 6 s (8 atoms, 200 k-points, 2 steps) to 22 s (8 atoms, 200 k-points, 9 steps) on 16 vCPUs, summing to 3.9 min.", "PBE single point with band energies (8 atoms, 448 k-points, bands at 337 k-points, spin-polarised): 23 s on 16 vCPUs (AMD EPYC).", "Together these used 87 vCPU-minutes."]}}